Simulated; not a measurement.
{"formula": "CsMnGa2(PO4)3·2H2O", "space_group": "C2/c", "property": "Bader charges", "method": {"name": "r²SCAN+U (U = 1.7 eV on Mn), with Bader's analysis of the density", "program": "our DFT code", "known_error": "In our tests on over 100 crystals, our DFT code's and VASP's mean charges of an element differed by 0.01 e in the median, and by about 0.3 e at most, in perchlorates, where our DFT code's match a calculation with all the electrons."}, "notes": ["Sites are numbered by element in the order of the structure's list, and are given only where an element's atoms differ by 0.05 e or more.", "A Bader charge is not an oxidation state: in a salt it's usually smaller, and in an alloy it also counts how the atoms share the space.", "Our own script averages the atoms' charges, and gives any maximum of the density on a bond between two like atoms of a non-metal or metalloid to those atoms.", "The remaining notes are on the crystal's structure and ground state.", "In our tests on oxides of divalent Mn or Ni, the gap in r²SCAN with a U was mostly too narrow, by up to 1.8 eV.", "r²SCAN+U can choose the wrong magnetic order, or give one to a crystal that really has none."], "caution": "The crystal's structure or ground state is in some doubt; see the notes after the results.", "values": {"mean_charges_e": {"Cs": 0.91, "Mn": 1.61, "Ga": 2.09, "H": 0.63, "P": 3.89, "O": -1.49}, "charges_of_unlike_sites_e": {"O1": -1.52, "O2": -1.54, "O3": -1.57, "O4": -1.28, "O5": -1.51, "O6": -1.53, "O7": -1.52}, "mean_basin_volumes_Å3": {"Cs": 34.3, "Mn": 10.3, "Ga": 7.8, "H": 1.8, "P": 2.8, "O": 15.7}}, "structure": {"cell": {"a": 13.51, "b": 10.38, "c": 8.91, "beta": 108.99}, "sites": [["Cs", "4e", 0, 0.1397, 0.25], ["Mn", "4e", 0, 0.7836, 0.25], ["Ga", "8f", 0.1705, 0.4256, 0.5756], ["H", "8f", 0.1654, 0.1212, 0.007], ["H", "8f", 0.1578, 0.2671, 0.0522], ["P", "4e", 0, 0.5047, 0.25], ["P", "8f", 0.2111, 0.1286, 0.6713], ["O", "8f", 0.0561, 0.4157, 0.3888], ["O", "8f", 0.0747, 0.4018, 0.7046], ["O", "8f", 0.0995, 0.1064, 0.6666], ["O", "8f", 0.1186, 0.1953, 0.9898], ["O", "8f", 0.208, 0.4118, 0.1664], ["O", "8f", 0.2295, 0.0477, 0.5376], ["O", "8f", 0.2369, 0.2721, 0.6575]], "relaxed_in": "r²SCAN+U (U = 1.7 eV on Mn)", "starting_structure": "a measured one from the Crystallography Open Database"}, "ground_state": {"method": "r²SCAN+U", "program": "our DFT code", "energy_above_hull_meV_per_atom": 0, "magnetic_order": "ferromagnetic", "kind_of_order_is_decided_in_this_method": false}, "notes_on_the_results": {"notes": ["The remaining notes are on the crystal's structure and ground state.", "The magnetic order is undecided, since the lowest states are too close to rank with confidence.", "The gap depends on the order: in r²SCAN+U and on the same k-points, another state, with opposed spins and no net moment, has a gap that is 0.06 eV wider."]}, "run_times": {"this_property": ["Our DFT code, r²SCAN+U single point with Bader charges (50 atoms, 72 k-points, spin-polarised): 92 s on 16 vCPUs (AMD EPYC)."]}}